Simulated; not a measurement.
{"formula": "Zn2Ge2AsP3", "space_group": "C2", "property": "point defect", "of": {"defect": "P vacancy", "site": ["P", "2b", 0, 0.7553, 0.5]}, "method": {"name": "r²SCAN supercell at one k-point, searched from several starting structures in PBEsol, corrected for its size, and set against HSE06's band edges", "program": "VASP 6.6.1, with our DFT code for the band edges and the permittivity, and pydefect 0.10.1 for the correction", "known_error": "Seven anion vacancies' levels were 0.6 eV from measured ones on average; formation energies were 0.5 eV off for Schottky and Frenkel pairs, nearly all in halides, and a like calculation of neutral oxygen vacancies was 0.8 eV off."}, "notes": ["The remaining notes are on the crystal's structure and ground state.", "The gap in r²SCAN is typically 20 to 30% too narrow, by our tests."], "caution": "Some of these results are doubtful; see the notes after them.", "values": {"host_band_gap_eV": 1.8, "stable_charges": [0, -1], "further_charges_may_be_stable": true, "transition_levels": [{"charges": "0/-1", "above_valence_band_eV": 0.79, "below_conduction_band_eV": 1.01}], "formation_energy_with_fermi_level_at_valence_band_top_eV": {"0": 1.68, "-1": 2.46}, "formation_energy_with_fermi_level_in_mid_gap_eV": 1.56, "growth_for_these_energies": {"favours_the_defect": "most", "chemical_potentials_from_elements_at_0_K_eV": {"P": -0.52}, "in_equilibrium_with": ["elemental Ge", "solid ZnGeP₂ from the Materials Project", "solid Zn₃P₂ from the Materials Project"]}, "opposite_growth": {"chemical_potentials_from_elements_at_0_K_eV": {"P": -0.14}, "in_equilibrium_with": ["solid ZnGeAs₂ from the Materials Project", "solid GeAs₂ from the Materials Project", "solid ZnP₂ from the Materials Project"], "adds_to_formation_energy_eV": 0.39}, "unpaired_electrons": {"0": 1, "-1": 0}, "capture_of_a_carrier": {"charge_before": 0, "captures": "electron", "zero_phonon_line_eV": 1.01, "relaxation_energy_eV": 0.19, "mean_phonon_energy_meV": 27, "huang_rhys_factor": 7.0, "classical_barrier_to_nonradiative_capture_eV": 0.92, "emission_peak_if_radiative_eV": 0.83, "emission_width_at_300_K_eV": 0.24}}, "structure": {"cell": {"a": 12.142, "b": 5.493, "c": 5.511, "beta": 116.76}, "sites": [["Zn", "4c", 0.1291, 0, 0.8699], ["Ge", "4c", 0.1263, 0.5134, 0.381], ["As", "2a", 0, 0.2564, 0], ["P", "2b", 0, 0.7553, 0.5], ["P", "4c", 0.2501, 0.2594, 0.7441]], "relaxed_in": "r²SCAN", "starting_structure": "a calculated one from the Open Quantum Materials Database"}, "ground_state": {"method": "r²SCAN", "program": "our DFT code", "energy_above_hull_meV_per_atom": 4, "magnetic_order": "none"}, "notes_on_the_results": {"notes": ["Charges from +3 to −1 were calculated, in a supercell of 48 atoms whose images lie 10.2 Å apart. There, at one mean-value k-point, away from Γ, VASP relaxed 13 defect structures with PBEsol, and then, with r²SCAN, the best at each charge that the defect held. A relaxation stops, often at its first step in the second functional, once it is predicted to gain under 4 meV more in the first or 8 meV in the second, and that gain is counted. One that runs out of steps may have up to 50 meV left. The size correction (after Kumagai and Oba) uses a static permittivity of 12.6 to 13.0 by axis. Of two sites it is on the one that is lowest at a charge of +3, by 0.01 eV in PBEsol. Its other charges were started only there, and on another site its levels may differ.", "Aligned by the mean electrostatic potential, HSE06's valence-band top lies 0.26 eV below r²SCAN's, and its conduction-band bottom 0.18 eV above r²SCAN's, whose gap is 1.36 eV with the supercell's settings. Unless it is said below, a deep level stays put while those edges move, so its depth changes by that edge's shift.", "It isn't clear whether one of its orbitals shifts with a band edge from r²SCAN to HSE06, which leaves its donor level (between 1.28 and 1.80 eV below the conduction-band bottom) unsettled.", "At a charge of +1, its 2 nearest Ge (at first 2.34 Å away) move about 0.2 Å inwards, and its 2 nearest Zn (at first 2.35 Å away) move about 0.3 Å outwards. At a charge of 0, with one unpaired electron and 52% of the atoms' spin on two Ge and two P, its 2 nearest Ge (at first 2.34 Å away) move about 0.3 Å inwards, and its 2 nearest Zn (at first 2.35 Å away) move about 0.25 Å outwards. At a charge of −1, its 2 nearest Ge (at first 2.34 Å away) move about 0.35 Å inwards, and its 2 nearest Zn (at first 2.35 Å away) move about 0.1 Å outwards.", "These energies put the crystal 4 meV per atom above its competing phases of other formulas, which is within the functional's error, so it is taken as level with them, which narrows the chemical potentials' range or fixes them.", "At a charge of 0 the defect can capture an electron from the conduction-band bottom, which frees 1.01 eV. The atoms then move, by 4.0 amu^½ Å in mass-weighted distance, and give 0.19 eV to phonons, so the emission peaks at 0.83 eV. Of that relaxation, 0.03 eV is the correction for the cell's size, mostly for the ions' polarisation beyond it. The motion and its forces are only those within the cell. By the forces that set off that motion, the phonons' mean energy is 27 meV, and so the Huang–Rhys factor is 7.0. That makes the band 0.17 eV wide at half its height in the cold, and 0.24 eV at 300 K. The two states' parabolas cross 0.92 eV up, which is the classical barrier to capture without light. Any error in HSE06's gap passes into these energies. Stiff modes rule the phonons' mean energy, so the Huang–Rhys factor is a lower bound. In our tests in GaN, this method's emission peaks were 0.15 to 0.9 eV too low.", "The energy at a charge of +1 turns on whether one of its orbitals shifts with a band edge from r²SCAN to HSE06, so neither that nor its levels are settled. Whether a charge more positive than 0 is stable isn't known, since that turns on an energy that this method can't give.", "These numbers aren't settled, and are only for information. With the Fermi level at the valence-band top, the formation energy came out at 1.16 eV at a charge of +1. Counted from the valence-band top, the runs put the level (+1/0) at 0.51 eV."]}, "run_times": {"this_property": ["Our DFT code, r²SCAN single point (8 atoms, 60 k-points): 5 s on 4 vCPUs (AMD EPYC 9R45).", "Our DFT code, HSE06 single point with band energies (8 atoms, 5×5×5 k-mesh, bands at 4 k-points): 97 s on 16 vCPUs (AMD EPYC).", "Our DFT code, r²SCAN single point with band energies (8 atoms, 128 k-points, bands at 4 k-points): 7 s on 4 vCPUs (AMD EPYC 9R45).", "Our DFT code, r²SCAN DFPT Γ-point phonons, permittivity and Born charges with their ground state (8 atoms, 96 k-points, 384-point k-mesh for the density and further k-points of its own for the field's response): 97 s on 16 vCPUs (AMD EPYC).", "pydefect, finite-size charge corrections, 14 runs: 2 to 3 s each on 4 vCPUs (AMD EPYC), summing to 31 s.", "Its runs, timed or not, include those on the perfect crystal, and any on an element, but not those behind its hull of competing phases."]}}